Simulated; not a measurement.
{"film": "organosilicate glass (SiCOH) with CH₂ as a quarter of its bridges", "guest": "W", "charge": "0", "method": "Plane-wave PAW DFT in our DFT code, at Γ, in fixed periodic cells with one added atom of the guest. Many starts were proposed by a learned potential, and r²SCAN found every structure here, with a cutoff of 330 eV, coarse grids and a held total spin. Energies are single points at those structures, with a free spin and the program's search for lower electronic states, in r²SCAN, r²SCAN+rVV10 and PBEsol at 570 eV, and in HSE06 and DD-PBE0 at 510 eV. (The cutoffs are smooth, and the program's warnings quote their upper ends, 10% higher.) Another method may prefer another site, spin or path than r²SCAN's. DD-PBE0 is PBE0 with 1/ε∞ of exact exchange, here 0.44. A full shell with a wide gap was tested for a magnetic state only in r²SCAN. There is no spin–orbit coupling, and no thermal or zero-point term. A cell's highest filled and lowest empty Kohn–Sham levels are given where they lie at the guest, shifted for its images, which can put them outside the gap.", "cells": "The film is modelled by 5 periodic cells, with no surface, which were chosen from 12 for a low energy and a wide gap. Each was built from chosen groups, with no dangling bond, by Wooten, Winer and Weaire's bond switching on our own rough springs, at a chosen 1.75 g/cm³, so its chemistry is assumed, and a deposited film has more defects. The learned potential PET-MAD-S 1.6 then relaxed each, with or without a brief anneal, and kept whichever of 50 or more local disturbances lowered it, and r²SCAN+rVV10 relaxed it to zero stress. This record uses 3 of them.", "check_against_measurements": "This film and charge haven't been checked. In the method's main check, which it missed, singly charged ions' barriers in SiO₂ and As₂Se₃ were about a quarter too low. Six looser comparisons were from 56% too low to 31% too high, and four disputed or doubtful measurements were missed by factors of 2 to 9.", "known_errors": "Cells' barriers scatter by a median 21% of their mean. A missed chain leaves a barrier too high, and a missed site too low. Searched twice as hard from another seed, 11 barriers under 2.8 eV moved by a mean of 7% (37% at worst). Higher ones are usually too high: 11 moved by a mean of 12% (39% at worst), mostly downwards. The RPA, at r²SCAN's structures, differed from 113 full shells' barriers by a mean of 4%, and VASP's r²SCAN from 14 barriers by 1%. In cells four times as large, 9 barriers at charge +1 moved by a mean of 1.4%, and 3 other saddles weren't found again. Real films have rarer and deeper traps, and other defects, than a few small cells do.", "film_alone": {"atoms_in_a_cell": {"Si": 32, "C": 16, "O": 48, "H": 32}, "density_g_per_cm3": 1.85, "r²SCAN_permittivity_at_Γ_as_a_median_of_three_cells": {"static": 3.51, "optical": 2.25}, "gap_at_Γ_eV": {"r²SCAN": 5.6, "r²SCAN+rVV10": 5.43, "PBEsol": 5.04, "HSE06": 6.34, "DD-PBE0": 8.67}}, "definitions": "A cell's barrier is the highest top on the lowest chain of hops found that takes the guest from its lowest site to a site at least 10 Å away, and counts from the lowest site. The search, in r²SCAN, pulled the guest from the low sites in many directions, ran elastic bands between some of them, converged the saddles that mattered, and relaxed to both sides of each. The other methods were run only at the first site and r²SCAN's one or two highest tops, so they can miss their own highest. It's that atom's own barrier, with no field and no other defect. The charge is the whole cell's, and the barrier has no correction for its images. The film's strain energy is that of its atoms as they stand, with the guest taken away, over the untouched film. Its lasting change compares the last site with the first, each emptied and relaxed. Two of the film's atoms count as bonded up to 0.33 Å over their covalent radii's sum, unless both are Si, Ge, B or P and they share two or more N, O or C neighbours. A bond is listed as broken or made only if their distance also changes by over 0.5 Å, and a metal's contacts with metals, Si or Ge aren't listed.", "this_charge's_mean_energy_over_the_stablest_at_mid-gap_eV": {"r²SCAN": 0.0, "HSE06": 0.0}, "mean_barrier_eV": {"r²SCAN": 3.79, "r²SCAN+rVV10": 3.77, "PBEsol": 3.4, "HSE06": 3.68, "DD-PBE0": 3.81}, "methods_spread_percent_of_r²SCAN's": 11, "methods_agree_on_the_cells'_order": false, "rates": {"about": "log₁₀ of the rate a second of such a move, from each method's mean barrier, with an assumed prefactor of 10¹³ a second, no field, and the film and the charge unchanged. An error of 0.2 eV is 1.5 powers of ten at 400 °C.", "100 °C": {"r²SCAN": -38.2, "r²SCAN+rVV10": -37.9, "PBEsol": -32.9, "HSE06": -36.7, "DD-PBE0": -38.5, "r²SCAN's_slowest_and_fastest_cells": [-44.7, -32.1]}, "400 °C": {"r²SCAN": -15.4, "r²SCAN+rVV10": -15.2, "PBEsol": -12.5, "HSE06": -14.6, "DD-PBE0": -15.5, "r²SCAN's_slowest_and_fastest_cells": [-19.0, -12.0]}}, "by_cell": {"cell 1": {"search": "577 pulls (236 of them drawing together atoms of the film that had lost a bond) and 22 bands met 426 sites and 27 converged saddles, in 35,196 force calls, of which the last 2,890 gained little or nothing.", "barrier_eV": {"r²SCAN": 3.77, "r²SCAN+rVV10": 3.74, "PBEsol": 3.71, "HSE06": 3.56, "DD-PBE0": 3.32}, "r²SCAN": {"lowest_site": {"film's_bonds_changed": {"broken": {"C–H": 5}, "made": {"C–H": 2}}, "neighbours_Å": "H 1.67, H 1.67, H 1.69, C 1.87, C 2.14, O 2.69", "guest's_Bader_charge_e": 1.8, "cell's_moment_μB": 0, "highest_filled_level": {"over_the_film's_valence_edge_eV": 0.51, "share_on_the_guest": 0.21}, "lowest_empty_level": {"over_the_film's_valence_edge_eV": 4.32, "share_on_the_guest": 0.4}, "film's_strain_energy_eV": 12.41, "atoms_within_3.6_Å_of_the_guest_xyz": "H -0.53 -1.58 0.04; H -1.04 -0.50 1.21; H -0.69 1.23 0.93; C 1.64 -0.52 0.74; C -0.71 -0.19 -2.02; H -1.77 -0.23 -1.71; O 0.14 2.33 -1.35; Si -0.33 1.48 -2.69; Si 1.98 -0.24 2.56; Si 2.94 -1.46 -0.17; H -2.81 1.33 1.11; O 0.94 0.81 3.24"}, "highest_top": {"distance_from_the_lowest_site_Å": 0.5, "film's_bonds_changed_since_then": {"made": {"C–H": 2}}, "neighbours_Å": "H 1.74, H 1.80, H 1.97, C 2.00, C 2.02, H 2.03", "guest's_Bader_charge_e": 1.2, "cell's_moment_μB": 2.0, "guest's_Hirshfeld_moment_μB": 1.6, "highest_filled_level": {"over_the_film's_valence_edge_eV": 3.29, "share_on_the_guest": 0.55}, "lowest_empty_level": {"over_the_film's_valence_edge_eV": 4.19, "share_on_the_guest": 0.45}, "film's_strain_energy_eV": 6.26, "atoms_within_3.6_Å_of_the_guest_xyz": "H -1.65 -0.01 0.54; H 1.43 0.91 0.61; H 0.92 -1.17 1.29; C 1.70 -0.30 0.99; C -0.18 0.20 -2.01; H 0.92 -0.09 -1.81; Si -0.11 1.94 -2.65; Si 3.13 -1.09 -0.02; O 0.20 3.01 -1.48; H -2.67 1.77 1.06; Si -0.29 -1.08 -3.34; Si 2.19 0.15 2.80"}, "hops": [{"top_eV": 3.77, "top_is": "the highest point of a pull or a band, as no saddle converged", "neighbours_at_the_top_Å": "H 1.74, H 1.80, H 1.97, C 2.00, C 2.02, H 2.03", "next_site_eV": 1.19, "neighbours_there_Å": "H 1.67, H 1.68, C 2.02, C 2.06", "guest_moves_Å": 0.8, "film's_largest_move_Å": 2.6, "lesser_sites_passed": 2}, {"top_eV": 3.34, "neighbours_at_the_top_Å": "H 1.71, H 1.79, C 1.99", "next_site_eV": 2.08, "neighbours_there_Å": "H 1.67, H 1.67, C 2.06, C 2.08, H 2.09, H 2.13", "guest_moves_Å": 2.3, "film's_largest_move_Å": 2.7, "lesser_sites_passed": 1}, {"top_eV": 2.84, "top_is": "a site with next to no barrier beside it", "neighbours_at_the_top_Å": "H 1.67, H 1.99, C 2.02, H 2.06, O 2.75", "next_site_eV": 0.21, "neighbours_there_Å": "H 1.67, H 1.68, H 1.69, C 1.87, C 2.08", "guest_moves_Å": 2.1, "film's_largest_move_Å": 2.9, "lesser_sites_passed": 6}, {"top_eV": 2.03, "top_is": "the highest point of a pull or a band, as no saddle converged", "neighbours_at_the_top_Å": "H 1.68, C 2.01, H 2.43", "next_site_eV": 2.25, "neighbours_there_Å": "H 1.66, H 1.68, C 2.08, H 2.13, C 2.16", "guest_moves_Å": 2.4, "film's_largest_move_Å": 2.3, "lesser_sites_passed": 6}, {"top_eV": 3.28, "neighbours_at_the_top_Å": "H 1.68, H 1.77, C 2.10, H 2.11, H 2.31", "next_site_eV": 0.96, "neighbours_there_Å": "H 1.67, H 1.70, C 1.75, O 2.21, Si 2.38", "guest_moves_Å": 5.3, "film's_largest_move_Å": 3.2, "lesser_sites_passed": 9}, {"top_eV": 2.65, "top_is": "the highest point of a pull or a band, as no saddle converged", "neighbours_at_the_top_Å": "H 1.70, H 1.70, C 1.88, H 2.28, O 2.33", "next_site_eV": 2.61, "neighbours_there_Å": "H 1.66, H 1.72, C 1.91, O 2.17, H 2.31, O 2.77", "guest_moves_Å": 1.9, "film's_largest_move_Å": 2.9}], "film's_bonds_changed_at_the_end": {"broken": {"C–H": 6}, "made": {"C–H": 7}}, "lasting_change_in_the_film_eV": 0.58}}, "cell 2": {"search": "6 paths that a learned potential proposed, 342 pulls (116 of them drawing together atoms of the film that had lost a bond) and 5 bands met 248 sites and 33 converged saddles, in 20,667 force calls, of which the last 8,350 gained little or nothing.", "barrier_eV": {"r²SCAN": 4.27, "r²SCAN+rVV10": 4.23, "PBEsol": 3.5, "HSE06": 4.16, "DD-PBE0": 4.49}, "r²SCAN": {"lowest_site": {"film's_bonds_changed": {"broken": {"C–H": 2}}, "neighbours_Å": "H 1.68, H 1.70, C 2.09, C 2.17, H 2.47, O 2.49", "guest's_Bader_charge_e": 1.63, "cell's_moment_μB": 2.0, "guest's_Hirshfeld_moment_μB": 1.66, "highest_filled_level": {"over_the_film's_valence_edge_eV": 2.34, "share_on_the_guest": 0.58}, "lowest_empty_level": {"over_the_film's_valence_edge_eV": 4.42, "share_on_the_guest": 0.54}, "film's_strain_energy_eV": 9.41, "atoms_within_3.6_Å_of_the_guest_xyz": "H 0.85 0.70 -1.26; H 0.86 0.26 1.44; C -1.40 1.55 -0.05; C -0.49 -2.11 -0.05; H -0.65 2.36 0.01; H -0.75 -0.58 -2.28; O 2.03 -1.36 -0.46; H -0.43 -2.35 1.03; Si 1.05 -2.64 -0.83; Si -2.02 1.60 -1.81; C -1.32 0.17 -2.86; O -2.34 0.29 2.24; Si -2.53 1.70 1.39; Si -2.03 -2.89 -0.69"}, "highest_top": {"distance_from_the_lowest_site_Å": 6.5, "film's_bonds_changed_since_then": {"broken": {"Si–O": 1}, "made": {"C–H": 2}}, "neighbours_Å": "O 2.04, O 2.16, O 2.23, O 2.23, Si 2.39", "guest's_Bader_charge_e": 1.08, "cell's_moment_μB": 2.0, "guest's_Hirshfeld_moment_μB": 1.69, "highest_filled_level": {"over_the_film's_valence_edge_eV": 3.35, "share_on_the_guest": 0.42}, "lowest_empty_level": {"over_the_film's_valence_edge_eV": 4.63, "share_on_the_guest": 0.61}, "film's_strain_energy_eV": 9.15, "atoms_within_3.6_Å_of_the_guest_xyz": "O 0.14 0.33 -2.01; O -2.02 -0.75 -0.24; O 0.96 2.00 0.22; O -0.91 -0.60 1.95; Si 2.16 -0.99 -0.25; Si -2.43 -0.53 1.36; H -1.76 1.85 -1.41; Si 0.54 -0.54 2.93; O 3.11 0.29 0.35; Si 2.65 1.83 0.17; C -1.83 2.61 -0.63; Si -0.17 3.25 -0.08; Si -0.50 -0.43 -3.25; O -0.44 -3.29 -0.14; O 2.16 -2.57 0.35; O -3.06 0.95 1.45; Si -2.78 -1.54 -1.52; O -1.82 -1.30 -2.77"}, "hops": [{"top_eV": 2.51, "neighbours_at_the_top_Å": "H 1.68, H 1.92, C 2.18, O 2.29, H 2.44, Si 2.63", "next_site_eV": 0.75, "neighbours_there_Å": "H 1.67, C 2.07, C 2.19, O 2.47, Si 2.50", "guest_moves_Å": 0.6, "film's_largest_move_Å": 1.7}, {"top_eV": 2.94, "top_is": "the highest point of a pull or a band, as no saddle converged", "neighbours_at_the_top_Å": "H 1.67, C 2.16, O 2.32, Si 2.56, C 2.81", "next_site_eV": 1.55, "neighbours_there_Å": "H 1.69, C 2.26, H 2.29, O 2.32, Si 2.40, C 2.40, O 2.70", "guest_moves_Å": 0.9, "film's_largest_move_Å": 2.0}, {"top_eV": 3.62, "top_is": "the highest point of a pull or a band, as no saddle converged", "neighbours_at_the_top_Å": "H 1.75, C 2.30, H 2.33, O 2.36, Si 2.37, O 2.43", "next_site_eV": 2.02, "neighbours_there_Å": "H 1.69, C 2.12, O 2.30, C 2.34, Si 2.37", "guest_moves_Å": 0.9, "film's_largest_move_Å": 2.7}, {"top_eV": 3.76, "top_is": "the highest point of a pull or a band, as no saddle converged", "neighbours_at_the_top_Å": "H 1.67, O 2.12, C 2.16, Si 2.50, C 2.81", "next_site_eV": 0.99, "neighbours_there_Å": "H 1.70, C 1.91, O 2.42, O 2.43, Si 2.49", "guest_moves_Å": 1.6, "film's_largest_move_Å": 2.0, "lesser_sites_passed": 1}, {"top_eV": 4.27, "neighbours_at_the_top_Å": "O 2.04, O 2.16, O 2.23, O 2.23, Si 2.39", "next_site_eV": 2.31, "neighbours_there_Å": "O 1.88, O 1.94, Si 2.49, Si 2.50, O 2.70", "guest_moves_Å": 6.0, "film's_largest_move_Å": 1.9, "lesser_sites_passed": 10}, {"top_eV": 3.77, "neighbours_at_the_top_Å": "H 1.90, O 2.02, O 2.21, Si 2.42, O 2.49", "next_site_eV": 1.43, "neighbours_there_Å": "H 1.70, C 2.13, O 2.30, O 2.45, O 2.85", "guest_moves_Å": 3.1, "film's_largest_move_Å": 1.6, "lesser_sites_passed": 4}], "film's_bonds_changed_at_the_end": {"broken": {"C–H": 1}, "made": {"C–H": 2}}, "lasting_change_in_the_film_eV": 0.0}}, "cell 3": {"search": "575 pulls (197 of them drawing together atoms of the film that had lost a bond) and 32 bands met 350 sites and 39 converged saddles, in 32,995 force calls, of which the last 5,362 gained little or nothing.", "barrier_eV": {"r²SCAN": 3.34, "r²SCAN+rVV10": 3.33, "PBEsol": 3.0, "HSE06": 3.31, "DD-PBE0": 3.63}, "r²SCAN": {"lowest_site": {"film's_bonds_changed": {"broken": {"C–H": 2}}, "neighbours_Å": "H 1.68, H 1.71, C 2.12, C 2.15, O 2.45", "guest's_Bader_charge_e": 1.65, "cell's_moment_μB": 2.0, "guest's_Hirshfeld_moment_μB": 1.7, "highest_filled_level": {"over_the_film's_valence_edge_eV": 2.44, "share_on_the_guest": 0.57}, "lowest_empty_level": {"over_the_film's_valence_edge_eV": 4.28, "share_on_the_guest": 0.46}, "film's_strain_energy_eV": 9.54, "atoms_within_3.6_Å_of_the_guest_xyz": "H 1.57 0.25 -0.55; H -0.87 1.43 -0.34; C 0.05 0.26 2.10; C -0.73 -1.46 -1.39; O 0.89 -2.20 0.61; H -0.13 1.36 2.06; H -0.45 -0.89 -2.29; Si 0.43 -2.76 -0.88; Si 1.79 0.19 2.83; Si -1.38 -0.37 3.05; O 1.09 1.39 -3.11; O 2.55 1.46 2.08"}, "highest_top": {"distance_from_the_lowest_site_Å": 8.3, "film's_bonds_changed_since_then": {"broken": {"C–H": 2}, "made": {"C–H": 2}}, "neighbours_Å": "H 1.67, H 1.76, O 2.20, O 2.57, C 2.61", "guest's_Bader_charge_e": 1.51, "cell's_moment_μB": 2.0, "guest's_Hirshfeld_moment_μB": 1.83, "highest_filled_level": {"over_the_film's_valence_edge_eV": 1.74, "share_on_the_guest": 0.66}, "lowest_empty_level": {"over_the_film's_valence_edge_eV": 3.86, "share_on_the_guest": 0.6}, "film's_strain_energy_eV": 9.77, "atoms_within_3.6_Å_of_the_guest_xyz": "H -0.49 0.59 1.48; H 0.42 1.38 -1.01; O 1.39 -1.19 1.22; C 2.03 0.80 -0.71; O -0.67 -2.42 0.58; C -2.55 -0.55 0.11; H 2.74 0.07 -0.29; Si 0.88 -2.75 0.91; H -2.77 -0.83 -0.93; Si -2.26 -2.13 1.01; Si 2.28 -0.43 2.45; O 1.64 1.00 2.86; O 1.58 -3.19 -0.45"}, "hops": [{"top_eV": 2.45, "top_is": "the highest point of a pull or a band, as no saddle converged", "neighbours_at_the_top_Å": "H 1.72, C 2.09, O 2.33", "next_site_eV": 1.17, "neighbours_there_Å": "H 1.72, H 2.01, C 2.17, O 2.35", "guest_moves_Å": 0.6, "film's_largest_move_Å": 3.2, "lesser_sites_passed": 3}, {"top_eV": 3.25, "top_is": "the highest point of a pull or a band, as no saddle converged", "neighbours_at_the_top_Å": "H 1.68, C 1.97, H 2.02", "next_site_eV": 1.24, "neighbours_there_Å": "H 1.69, C 1.89, O 2.32, Si 2.48", "guest_moves_Å": 2.3, "film's_largest_move_Å": 2.5, "lesser_sites_passed": 2}, {"top_eV": 2.93, "top_is": "the highest point of a pull or a band, as no saddle converged", "neighbours_at_the_top_Å": "H 1.68, O 2.11, C 2.22, O 2.24, O 2.41", "next_site_eV": 0.75, "neighbours_there_Å": "H 1.68, O 1.88, C 2.23, O 2.38, O 2.44, Si 2.47", "guest_moves_Å": 2.5, "film's_largest_move_Å": 3.7, "lesser_sites_passed": 3}, {"top_eV": 3.02, "neighbours_at_the_top_Å": "H 1.74, O 1.83, O 2.19, Si 2.48", "next_site_eV": 0.2, "neighbours_there_Å": "H 1.70, H 1.71, O 2.17, O 2.18, C 2.29, C 2.30, O 2.38", "guest_moves_Å": 3.5, "film's_largest_move_Å": 2.5, "lesser_sites_passed": 5}, {"top_eV": 2.19, "top_is": "the highest point of a pull or a band, as no saddle converged", "neighbours_at_the_top_Å": "H 1.70, C 2.11, O 2.38, O 2.38, O 2.47", "next_site_eV": 0.78, "neighbours_there_Å": "H 1.71, O 1.88, C 2.11, Si 2.43, O 2.63", "guest_moves_Å": 4.3, "film's_largest_move_Å": 5.8, "lesser_sites_passed": 9}, {"top_eV": 3.34, "top_is": "the highest point of a pull or a band, as no saddle converged", "neighbours_at_the_top_Å": "H 1.67, H 1.76, O 2.20, O 2.57, C 2.61", "next_site_eV": 1.28, "neighbours_there_Å": "H 1.72, C 2.13, O 2.45", "guest_moves_Å": 2.9, "film's_largest_move_Å": 2.5, "lesser_sites_passed": 3}], "film's_bonds_changed_at_the_end": {"broken": {"C–H": 1}, "made": {"C–H": 2}}, "lasting_change_in_the_film_eV": 0.0}}}, "doubts": ["Some of these results are doubtful; see the notes after them."], "notes_on_the_results": {"doubts": ["At the highest top in cell 1, the state in r²SCAN, r²SCAN+rVV10, PBEsol, HSE06 and DD-PBE0 has a moment of about 2 μB, but the structure was found with 0.", "The highest top in cell 1 is the highest point of a pull or a band, as no saddle converged, so it's rough.", "In cell 1 the single points put the barrier far from the search's own, so an electronic state probably differs.", "The highest top in cell 3 is the highest point of a pull or a band, as no saddle converged, so it's rough."]}, "run_times": ["further relaxations at one charge, in r²SCAN at the searches' cutoff, in our DFT code, 3 runs (129 atoms): 147 to 232 s each on one H100.", "a stretch of the search for hops, in r²SCAN at the searches' cutoff, in our DFT code, 8 runs (129 atoms): 567 to 4,266 s each on one H100.", "searches for saddles and their ends with a learned potential, and not DFT, 6 runs (129 atoms): 426 to 738 s each on one shared H100.", "bands that could complete a lower chain, in r²SCAN at the searches' cutoff, in our DFT code, 2 runs (129 atoms): 43 to 70 s each on one H100.", "single points in r²SCAN, with the search for lower states, in our DFT code, 10 runs (128 to 129 atoms): 324 to 2,857 s each on 8 vCPUs (AMD EPYC 9755, Intel Xeon 6975P-C, Intel Xeon Platinum 8488C).", "single points in r²SCAN, then r²SCAN+rVV10, then PBEsol, with the search for lower states, in our DFT code, 7 runs (129 atoms): 204 to 505 s each on 8 vCPUs (AMD EPYC 9755, Intel Xeon 6975P-C).", "single points in HSE06, then DD-PBE0, with the search for lower states, in our DFT code, 7 runs (129 atoms): 32 to 90 s each on one H100.", "relaxations of the film with the guest taken out, in r²SCAN at the searches' cutoff, in our DFT code, 3 runs (128 atoms): 318 to 449 s each on 4 vCPUs (AMD EPYC 9755).", "saddles from proposed paths, in r²SCAN at the searches' cutoff, in our DFT code (129 atoms): 881 s on one H100."]}